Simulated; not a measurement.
{"material": "HfO2 with Ti on 3.12% of the cation sites, stress-free", "wanted": "its permittivity, stiffness and piezoelectric constants", "series": ["Fluorite oxides with 1 Ti on cation sites, in a cell of 32 formula units, stress-free: the host changes", "HfO2 with 1 X on cation sites, in a cell of 32 formula units, stress-free: the element X changes", "HfO2 with n Ti on cation sites, in a cell of 32 formula units, stress-free: the number n changes"], "method": "Plane-wave PAW DFT in our DFT code, at 0 K, in a neutral periodic cell of 32 formula units, Hf31TiO64, with a smooth cutoff centred at 570 eV (510 in HSE06). Structures were searched with the learned potential PET-MAD, and relaxed on the forces of r²SCAN+rVV10. The cations are in one fixed quasi-random arrangement. The search for the tetragonal phase leans against forms in which Hf and Zr lose their eighth bond, so such a form can lie lower. The cell's edges are relaxed and its angles held, but for the monoclinic one. Values in r²SCAN, PBEsol, LDA and HSE06 are each relaxed again in that functional, on its own lattice. Gaps are between the last filled and the first empty level on four k-points that include Γ, after a search for lower electronic states. Optical permittivities and Born charges are by perturbation theory, on k-points that our DFT code refines. The ions' harmonic response, the stiffness and the Berry phases are by finite differences on the k-point (¼, ¼, ¼), and in HSE06 on those four points.", "definitions": "Permittivities are relative and at fixed strain, stiffnesses are at fixed field, and piezoelectric constants are the proper ones. All are those of one domain, with no part from moving walls, hopping defects or a change of phase. Axes 1, 2 and 3 are x, y and z, which lie along or near each cell's a, b and c. In the polar phase a is the long axis, and c points along the polarisation as counted from the fluorite structure. The tetragonal phase has a cell like the fluorite's, and its fourfold axis is that of its largest shift, which is usually a. d33f is along c, with the plane across it clamped. A mean is a third of the trace. The effective polar frequency is that at which one vibration with all the Born charges' strength would give the ions' part of the permittivity. The shifts are means along axis 3, for a field or a strain along it, and linearity is tested only there. Coordinations are Hoppe's effective ones.", "known_errors": ["Mean errors of r²SCAN+rVV10 against measurements at room temperature, with marks that were set beforehand: monoclinic and polar fluorites' static permittivity, 17% on 4 values (mark 25%); bulk yttria-stabilised zirconia's static permittivity, 21% on 4 values (mark 20%) and 44% on 1 change with doping, which misses; doped tetragonal and cubic films' static permittivity, 41% on 6 values (mark 25%), which misses; yttria-stabilised zirconia's optical permittivity, 9% on 1 value (mark 10%).", "For HfO2 and its alloys alone, the sizes were off by these amounts: static permittivity −31 to +145% (8 values).", "For ZrO2 and its alloys alone, the sizes were off by these amounts: static permittivity −11 to +27% (6 values); optical permittivity +9% (1 value).", "Laboratories differ by up to about half on these permittivities. Stiffnesses, piezoelectric constants, strained films and uncompensated vacancies weren't checked against measurements.", "Against denser k-meshes, in one or two doped cells, the semilocal permittivities, stiffnesses and e33 moved by 0.2% at most, and the shears' e by under 2%, but the one k-point splits tetragonal HfO2's two equal principal values by up to 6%.", "In 16 polar cells VASP, along our DFT code's patterns of shifts, differed on average by 2.9% in the ions' part of ε33, 3.7% in e33 and 0.6% in C33.", "In 3 doped hafnias, the standard deviation between two or three quasi-random arrangements was 0 to 2% in the monoclinic phase's mean static permittivity, 1 to 5% in the polar one's, 18 to 39% in the tetragonal one's and 7 to 43% in e33.", "In 5 doped zirconias, the standard deviation between two or three quasi-random arrangements was 0 to 1% in the monoclinic phase's mean static permittivity, 1 to 10% in the polar one's, 2 to 7% in the tetragonal one's and 3 to 32% in e33."], "doubts": ["Some of these results are doubtful; see the notes after them."], "phases": {"polar orthorhombic (Pca2₁)": {"mean_static_permittivity": {"r²SCAN+rVV10": 22.0, "r²SCAN": 22.9, "PBEsol": 23.4, "LDA": 22.0, "HSE06": 22.1}, "static_permittivity_11_22_33": {"r²SCAN+rVV10": [19.6, 24.0, 22.4], "r²SCAN": [20.1, 25.1, 23.4], "PBEsol": [20.9, 26.0, 23.3], "LDA": [19.8, 24.5, 21.6], "HSE06": [19.3, 23.9, 23.0]}, "mean_optical_permittivity": {"r²SCAN+rVV10": 4.8, "r²SCAN": 4.77, "PBEsol": 5.21, "LDA": 5.24, "HSE06": 4.47}, "e33_C_per_m2": {"r²SCAN+rVV10": -1.47, "r²SCAN": -1.43, "PBEsol": -1.4, "LDA": -1.49, "HSE06": -1.53}, "e31_C_per_m2": {"r²SCAN+rVV10": -1.85, "r²SCAN": -2.27, "PBEsol": -1.8, "LDA": -1.42, "HSE06": -2.43}, "e32_C_per_m2": {"r²SCAN+rVV10": -1.59, "r²SCAN": -1.68, "PBEsol": -1.54, "LDA": -1.44, "HSE06": -1.7}, "e15_C_per_m2": {"r²SCAN+rVV10": -0.31, "r²SCAN": -0.4, "PBEsol": -0.3, "LDA": -0.21, "HSE06": -0.45}, "e24_C_per_m2": {"r²SCAN+rVV10": 0.65, "r²SCAN": 0.62, "PBEsol": 0.7, "LDA": 0.74, "HSE06": 0.49}, "d33_pm_per_V": {"r²SCAN+rVV10": -2.1, "r²SCAN": -1.7, "PBEsol": -2.0, "LDA": -2.5, "HSE06": -2.0}, "d31_pm_per_V": {"r²SCAN+rVV10": -3.3, "r²SCAN": -5.2, "PBEsol": -3.4, "LDA": -1.8, "HSE06": -6.2}, "d32_pm_per_V": {"r²SCAN+rVV10": -2.0, "r²SCAN": -1.9, "PBEsol": -2.0, "LDA": -1.9, "HSE06": -1.7}, "d15_pm_per_V": {"r²SCAN+rVV10": -3.2, "r²SCAN": -4.6, "PBEsol": -3.4, "LDA": -2.1, "HSE06": -5.5}, "d24_pm_per_V": {"r²SCAN+rVV10": 6.6, "r²SCAN": 6.4, "PBEsol": 7.7, "LDA": 7.7, "HSE06": 4.9}, "d33f_pm_per_V": {"r²SCAN+rVV10": -3.65, "r²SCAN": -3.56, "PBEsol": -3.64, "LDA": -3.71, "HSE06": -3.84}, "C11_C22_C33_GPa": {"r²SCAN+rVV10": [397, 415, 405], "r²SCAN": [362, 410, 405], "PBEsol": [380, 396, 387], "LDA": [425, 417, 402], "HSE06": [343, 413, 406]}, "C23_C13_C12_GPa": {"r²SCAN+rVV10": [132, 113, 151], "r²SCAN": [128, 99, 134], "PBEsol": [128, 112, 146], "LDA": [139, 131, 169], "HSE06": [124, 88, 125]}, "C44_C55_C66_GPa": {"r²SCAN+rVV10": [98, 97, 140], "r²SCAN": [95, 88, 134], "PBEsol": [90, 90, 132], "LDA": [95, 100, 143], "HSE06": [97, 84, 132]}, "Hill_bulk_and_shear_moduli_GPa": {"r²SCAN+rVV10": [223, 120], "r²SCAN": [210, 116], "PBEsol": [215, 112], "LDA": [235, 120], "HSE06": [202, 115]}, "gap_eV": {"r²SCAN+rVV10": 3.39, "r²SCAN": 3.38, "PBEsol": 3.02, "LDA": 3.04, "HSE06": 4.78}, "lattice_constants_A": {"r²SCAN+rVV10": [5.226, 5.008, 5.036], "r²SCAN": [5.244, 5.02, 5.053], "PBEsol": [5.223, 5.008, 5.035], "LDA": [5.176, 4.968, 4.99], "HSE06": [5.245, 5.024, 5.055]}, "what_explains_them_in_r²SCAN+rVV10": {"volume_per_cation_site_A3": 32.96, "density_g_per_cm3": 10.4, "by_element": {"Ti": {"coordination": 6.1, "bond_A": 2.027, "bader_charge_e": 2.36, "mean_born_charge_e": 5.16, "shift_against_O_pm_per_MV_per_cm": 1.02, "shift_against_O_pm_per_percent_of_strain": -1.43}, "Hf": {"coordination": 6.8, "bond_A": 2.13, "bader_charge_e": 2.73, "mean_born_charge_e": 5.22, "shift_against_O_pm_per_MV_per_cm": 0.69, "shift_against_O_pm_per_percent_of_strain": -1.05}, "O": {"coordination": 3.4, "bond_A": 2.125, "bader_charge_e": -1.36, "mean_born_charge_e": -2.61}}, "largest_shear_stress_that_the_held_shape_leaves_GPa": 0.2, "anions'_mean_polar_shift_A": 0.286, "effective_polar_frequency_per_cm": 306, "ions'_part_of_the_permittivity_33": {"linear": 17.6, "between fields of ±1 MV/cm": 17.6}, "with_the_ions_clamped": {"e33_C_per_m2": 0.63, "C33_GPa": 455}, "ions'_part_of_e33_C_per_m2": {"linear": -2.1, "between strains of ±0.5%": -2.11}}}, "tetragonal (P4₂/nmc)": {"mean_static_permittivity": {"r²SCAN+rVV10": 74.5, "r²SCAN": 110.6, "PBEsol": 80.2, "LDA": 54.5, "HSE06": 78.2}, "static_permittivity's_principal_values": {"r²SCAN+rVV10": [17.2, 101.5, 104.8], "r²SCAN": [17.1, 152.8, 161.8], "PBEsol": [18.4, 108.6, 113.4], "LDA": [18.9, 71.4, 73.3], "HSE06": [17.6, 108.4, 108.4]}, "mean_optical_permittivity": {"r²SCAN+rVV10": 4.81, "r²SCAN": 4.77, "PBEsol": 5.23, "LDA": 5.27, "HSE06": 4.49}, "Hill_bulk_and_shear_moduli_GPa": {"r²SCAN+rVV10": [202, 55]}, "gap_eV": {"r²SCAN+rVV10": 3.94, "r²SCAN": 3.96, "PBEsol": 3.52, "LDA": 3.51, "HSE06": 5.36}, "lattice_constants_A": {"r²SCAN+rVV10": [5.176, 5.042, 5.042], "r²SCAN": [5.203, 5.054, 5.054], "PBEsol": [5.167, 5.041, 5.041], "LDA": [5.098, 5.0, 5.0], "HSE06": [5.191, 5.054, 5.054]}, "share_of_Hf_and_Zr_with_eight_bonds_of_those_that_vacancies_allow": {"r²SCAN+rVV10": 1.0, "r²SCAN": 1.0, "PBEsol": 1.0, "LDA": 1.0, "HSE06": 1.0}, "what_explains_them_in_r²SCAN+rVV10": {"volume_per_cation_site_A3": 32.9, "density_g_per_cm3": 10.419, "by_element": {"Ti": {"coordination": 4.1, "bond_A": 1.879, "bader_charge_e": 2.33, "mean_born_charge_e": 4.94, "shift_against_O_pm_per_MV_per_cm": 3.95}, "Hf": {"coordination": 6.6, "bond_A": 2.136, "bader_charge_e": 2.74, "mean_born_charge_e": 5.29, "shift_against_O_pm_per_MV_per_cm": 3.93}, "O": {"coordination": 3.2, "bond_A": 2.126, "bader_charge_e": -1.36, "mean_born_charge_e": -2.64}}, "anions'_mean_tetragonal_shift_along_a_b_c_A": [0.27, 0.03, 0.03], "effective_polar_frequency_per_cm": 152, "ions'_part_of_the_permittivity_33": {"linear": 98.2, "between fields of ±1 MV/cm": 96.3}}}, "monoclinic (P2₁/c)": {"mean_static_permittivity": {"r²SCAN+rVV10": 17.9, "r²SCAN": 18.3, "PBEsol": 18.9, "LDA": 18.0, "HSE06": 17.7}, "static_permittivity's_principal_values": {"r²SCAN+rVV10": [14.5, 18.7, 20.6], "r²SCAN": [14.9, 19.0, 21.0], "PBEsol": [15.3, 19.5, 21.8], "LDA": [14.5, 18.7, 20.9], "HSE06": [14.7, 18.1, 20.3]}, "mean_optical_permittivity": {"r²SCAN+rVV10": 4.65, "r²SCAN": 4.61, "PBEsol": 5.02, "LDA": 5.06, "HSE06": 4.31}, "Hill_bulk_and_shear_moduli_GPa": {"r²SCAN+rVV10": [191, 103]}, "gap_eV": {"r²SCAN+rVV10": 3.36, "r²SCAN": 3.33, "PBEsol": 2.97, "LDA": 3.01, "HSE06": 4.69}, "lattice_constants_A": {"r²SCAN+rVV10": [5.256, 5.081, 5.175], "r²SCAN": [5.29, 5.105, 5.172], "PBEsol": [5.266, 5.089, 5.167], "LDA": [5.208, 5.039, 5.134], "HSE06": [5.298, 5.118, 5.164]}, "what_explains_them_in_r²SCAN+rVV10": {"angles_deg": [90.0, 90.0, 99.3], "volume_per_cation_site_A3": 34.1, "density_g_per_cm3": 10.052, "by_element": {"Ti": {"coordination": 5.9, "bond_A": 2.017, "bader_charge_e": 2.35, "mean_born_charge_e": 5.08, "shift_against_O_pm_per_MV_per_cm": 0.85}, "Hf": {"coordination": 6.7, "bond_A": 2.125, "bader_charge_e": 2.72, "mean_born_charge_e": 5.15, "shift_against_O_pm_per_MV_per_cm": 0.5}, "O": {"coordination": 3.4, "bond_A": 2.122, "bader_charge_e": -1.36, "mean_born_charge_e": -2.57}}, "largest_shear_stress_that_the_held_shape_leaves_GPa": 0.2, "effective_polar_frequency_per_cm": 343, "ions'_part_of_the_permittivity_33": {"linear": 14.0, "between fields of ±1 MV/cm": 14.0}}}}, "changes": {"from": "HfO2, stress-free", "the polar phase's mean static permittivity": {"r²SCAN+rVV10": 1.1, "r²SCAN": 1.3, "PBEsol": 1.1, "LDA": 0.9, "HSE06": 1.3, "methods_agree_on_the_sign": "yes"}, "the polar phase's e33, in C/m²": {"r²SCAN+rVV10": -0.07, "r²SCAN": -0.16, "PBEsol": -0.06, "LDA": -0.02, "HSE06": -0.23, "methods_agree_on_the_sign": "yes"}, "the polar phase's d33 with its plane clamped, in pm/V": {"r²SCAN+rVV10": -0.23, "r²SCAN": -0.46, "PBEsol": -0.22, "LDA": -0.07, "HSE06": -0.73, "methods_agree_on_the_sign": "yes"}, "the tetragonal phase's mean static permittivity": {"r²SCAN+rVV10": -5.1, "r²SCAN": -11.5, "PBEsol": -5.2, "LDA": -1.7, "HSE06": -3.1, "methods_agree_on_the_sign": "yes"}, "the monoclinic phase's mean static permittivity": {"r²SCAN+rVV10": 0.6, "r²SCAN": 0.7, "PBEsol": 0.7, "LDA": 0.5, "HSE06": 0.7, "methods_agree_on_the_sign": "yes"}}, "r²SCAN+rVV10_structure_of_the_polar_phase": {"cell_A": [[10.453, 0.0, 0.0], [0.0, 10.016, 0.0], [0.0, 0.0, 10.073]], "fractional_positions": {"Ti": "0.9809 0.9957 0.9984", "Hf": "0.9834 0.9906 0.5007; 0.0154 0.7616 0.7537; 0.0172 0.7603 0.2486; 0.9837 0.4904 0.9996; 0.9844 0.4924 0.4997; 0.0156 0.2578 0.7500; 0.0155 0.2573 0.2504; 0.7669 0.9906 0.7521; 0.7685 0.9911 0.2476; 0.7357 0.7593 0.9994; 0.7335 0.7591 0.5000; 0.7664 0.4915 0.7494; 0.7669 0.4910 0.2503; 0.7343 0.2579 0.9993; 0.7343 0.2584 0.5000; 0.4842 0.9904 0.0003; 0.4838 0.9906 0.4999; 0.5159 0.7588 0.7501; 0.5168 0.7581 0.2501; 0.4839 0.4913 0.0003; 0.4836 0.4909 0.4997; 0.5162 0.2588 0.7495; 0.5168 0.2583 0.2500; 0.2655 0.9914 0.7511; 0.2661 0.9899 0.2503; 0.2323 0.7605 0.0015; 0.2329 0.7586 0.5013; 0.2654 0.4922 0.7502; 0.2658 0.4905 0.2488; 0.2346 0.2562 0.9977; 0.2336 0.2585 0.5000", "O": "0.8675 0.8557 0.8755; 0.8823 0.8543 0.6249; 0.8672 0.8539 0.3731; 0.8891 0.8604 0.1204; 0.9339 0.5896 0.8195; 0.8153 0.5886 0.5675; 0.9348 0.5888 0.3177; 0.8167 0.5896 0.0695; 0.8669 0.3545 0.8741; 0.8833 0.3551 0.6244; 0.8679 0.3538 0.3742; 0.8835 0.3526 0.1238; 0.9363 0.0872 0.8250; 0.8171 0.0899 0.5718; 0.9340 0.0889 0.3205; 0.8194 0.0863 0.0637; 0.6170 0.8952 0.8752; 0.6329 0.8957 0.6255; 0.6178 0.8954 0.3746; 0.6350 0.8940 0.1248; 0.6846 0.6616 0.8179; 0.5653 0.6614 0.5680; 0.6843 0.6602 0.3186; 0.5662 0.6610 0.0678; 0.6171 0.3950 0.8748; 0.6329 0.3952 0.6246; 0.6175 0.3947 0.3749; 0.6337 0.3948 0.1246; 0.6847 0.1612 0.8177; 0.5658 0.1612 0.5674; 0.6860 0.1607 0.3170; 0.5677 0.1595 0.0688; 0.3661 0.8550 0.8755; 0.3822 0.8546 0.6256; 0.3675 0.8536 0.3754; 0.3842 0.8545 0.1252; 0.4342 0.5885 0.8180; 0.3156 0.5887 0.5685; 0.4342 0.5876 0.3174; 0.3152 0.5884 0.0681; 0.3665 0.3546 0.8750; 0.3825 0.3547 0.6250; 0.3668 0.3543 0.3746; 0.3836 0.3537 0.1243; 0.4345 0.0890 0.8190; 0.3156 0.0884 0.5682; 0.4349 0.0885 0.3182; 0.3160 0.0884 0.0682; 0.1125 0.9001 0.8812; 0.1320 0.8956 0.6278; 0.1175 0.8952 0.3768; 0.1344 0.8934 0.1270; 0.1837 0.6636 0.8187; 0.0653 0.6616 0.5701; 0.1843 0.6602 0.3194; 0.0671 0.6578 0.0700; 0.1164 0.3951 0.8742; 0.1329 0.3952 0.6245; 0.1167 0.3944 0.3740; 0.1329 0.3879 0.1235; 0.1857 0.1633 0.8151; 0.0656 0.1605 0.5684; 0.1838 0.1605 0.3168; 0.0625 0.1481 0.0635"}}, "notes_on_the_results": {"doubts": ["The methods disagree widely on the tetragonal phase's mean static permittivity: from 54.5 to 110.6."]}, "run_times": ["one phase's search with PET-MAD, and its r²SCAN+rVV10 relaxations in our DFT code, 3 runs (96 atoms): 208 to 400 s each on 4 vCPUs (AMD EPYC).", "one phase's search with PET-MAD, and its r²SCAN+rVV10 relaxations in our DFT code, 3 runs (96 atoms): 232 to 236 s each on 8 vCPUs (AMD EPYC).", "r²SCAN+rVV10 relaxations and responses to fields and strains, for 3 phases, in our DFT code (96 atoms): 3,207 s on 16 vCPUs (AMD EPYC).", "the phases relaxed again in r²SCAN, in our DFT code, with steps from PET-MAD (96 atoms): 304 s on 4 vCPUs (AMD EPYC).", "r²SCAN relaxations and responses to fields and strains, for 3 phases, in our DFT code (96 atoms): 3,062 s on 8 vCPUs (AMD EPYC).", "the phases relaxed again in PBEsol, in our DFT code, with steps from PET-MAD (96 atoms): 142 s on 4 vCPUs (AMD EPYC).", "PBEsol relaxations and responses to fields and strains, for 3 phases, in our DFT code (96 atoms): 2,729 s on 8 vCPUs (AMD EPYC).", "the phases relaxed again in LDA, in our DFT code, with steps from PET-MAD (96 atoms): 172 s on 4 vCPUs (AMD EPYC).", "LDA relaxations and responses to fields and strains, for 3 phases, in our DFT code (96 atoms): 2,025 s on 8 vCPUs (AMD EPYC).", "HSE06 relaxations and responses to fields and strains, for 3 phases, in our DFT code (96 atoms): 473 s on one H200."]}